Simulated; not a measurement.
{"formula": "Tc3P", "space_group": "I-42m", "property": "Bader charges", "method": {"name": "r²SCAN, with Bader's analysis of the density", "program": "our DFT code", "known_error": "In our tests on over 100 crystals, our DFT code's and VASP's mean charges of an element differed by 0.01 e in the median, and by about 0.3 e at most, in perchlorates, where our DFT code's match a calculation with all the electrons."}, "notes": ["Sites are numbered by element in the order of the structure's list, and are given only where an element's atoms differ by 0.05 e or more.", "A Bader charge is not an oxidation state: in a salt it's usually smaller, and in an alloy it also counts how the atoms share the space.", "Our own script averages the atoms' charges, and gives any maximum of the density on a bond between two like atoms of a non-metal or metalloid to those atoms.", "Electrons between the atoms, as in an electride, count as an atom's unless the density has a maximum there."], "structure": {"cell": {"a": 9.477, "c": 4.829}, "sites": [["Tc", "8f", 0.3485, 0, 0], ["Tc", "8i", 0.0984, 0.0984, 0.1931], ["Tc", "8i", 0.2045, 0.2045, 0.7052], ["P", "8g", 0.291, 0, 0.5]], "relaxed_in": "r²SCAN", "starting_structure": "a calculated one from the Materials Project"}, "values": {"mean_charges_e": {"Tc": 0.22, "P": -0.67}, "charges_of_unlike_sites_e": {"Tc1": 0.28, "Tc2": 0.16, "Tc3": 0.22}, "mean_basin_volumes_Å3": {"Tc": 13.8, "P": 12.9}}, "ground_state": {"method": "r²SCAN", "program": "our DFT code", "energy_above_hull_meV_per_atom": 0, "magnetic_order": "none"}, "notes_on_the_results": {"notes": ["The remaining notes are on the crystal's structure and ground state.", "The crystal's relaxation began in space group I-4 with 16 atoms in the primitive cell, and ended within 0.03 Å of the higher symmetry of space group I-42m."]}, "run_times": {"this_property": ["Our DFT code, r²SCAN single point with Bader charges (16 atoms, 500 k-points): 64 s on 16 vCPUs (Intel Xeon)."]}}